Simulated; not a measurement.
{"formula": "InVO4", "space_group": "Cmcm", "property": "large polarons", "method": {"name": "r²SCAN, by Fröhlich's model and Feynman's solution of it, from the band masses, the Born charges and the vibrations at Γ", "program": "dft", "known_error": "In our tests on six simple semiconductors and halides, the electrons' coupling lay within 20% of the value that follows from measurements in five (listed by Devreese, arXiv:cond-mat/0004497) and was half of it in CuCl (whose measured phonon we took from memory), and holes, edges of d or f bands and compounds of Pb, Bi or Po weren't tested."}, "notes": ["Spin–orbit coupling is left out. Where an edge is made of the levels of In, other than s levels, it can change that carrier's mass severalfold, and the other values change with the mass.", "Masses are in electron masses, at the polar phonons' energy from each band edge, and α is the Fröhlich coupling. The model leaves out short-range forces, which can trap a carrier whatever its α.", "Here k is in the reciprocal vectors of the cell that is given.", "The remaining notes are on the crystal's structure and ground state.", "In our tests on thirteen oxides of pentavalent V, the gap in r²SCAN was from 13% narrower than the measured one to 30% wider, and more often wider."], "structure": {"cell": {"a": 5.745, "b": 8.523, "c": 6.645}, "sites": [["In", "4a", 0, 0, 0], ["V", "4c", 0, 0.3599, 0.25], ["O", "8f", 0, 0.248, 0.0458], ["O", "8g", 0.2431, 0.9752, 0.25]], "relaxed_in": "r²SCAN", "starting_structure": "a measured one from the Crystallography Open Database"}, "values": {"electron_frohlich_coupling": 4.18, "electron_polaron_binding_meV": 288, "electron_polaron_mass_m_e": null, "hole_frohlich_coupling": 2.84, "hole_polaron_binding_meV": 186, "hole_polaron_mass_m_e": 3.3, "mean_longitudinal_polar_phonon_meV": 63}, "ground_state": {"method": "r²SCAN", "program": "dft", "energy_above_hull_meV_per_atom": 0, "magnetic_order": "none"}, "notes_on_the_results": {"notes": ["ε∞ is 3.86 and ε₀ is 8.89, and 1/ε∞ − 1/ε₀, as a mean over directions, is 0.146. The longitudinal polar modes that screen most lie between 21 and 123 meV. One mean stands for them only roughly.", "Electrons, at the zone-boundary point k = (0, 1, 0): the conductivity mass is 2.8, and α uses ⟨√m⟩² = 3.5. Summed over the polar modes, α is 4.18, and with a mean phonon of 65 meV the length √(ħ/2mω) is 4.1 Å. The polaron is bound by 288 meV, and its mass is 12. With the band's anisotropy, the coupling adds to the polaron's mass, to first order, as α = 5.97 would in a round band. By direction and band, the masses run from about 1.0 to 24 or more, so one mass stands for them only roughly. The polaron's mass counts as no value, since at so strong a coupling it rises steeply with any error in α, and the carrier may trap itself. Many carriers would lie further from the edge than the band was followed, so the conductivity mass and the polaron's mass are rough.", "Holes, at the zone-boundary point k = (0, 1, 0): the conductivity mass is 1.8, and α uses ⟨√m⟩² = 1.6. Summed over the polar modes, α is 2.84, and with a mean phonon of 63 meV the length √(ħ/2mω) is 6.2 Å. The polaron is bound by 186 meV, and its mass is 3.3. Another valley at Γ, 0.05 eV further from the gap, is left out.", "Each band within 0.12 eV of an edge is calculated out to 0.4 Å⁻¹ from it, and interpolated smoothly between the calculated directions. The conductivity mass is from the carriers' mean squared speed in those bands, by Boltzmann's weights. Their kT is set to two fifths of the phonons' energy, so that a parabolic band's current would be carried at that energy.", "For the coupling and the range of masses, a band is taken as a parabola in each direction, which understates α and the polaron's mass where it flattens further out. Where it doesn't reach the phonons' energy, the parabola is fitted where it comes nearest to that, and is rough. In the coupling, a split-off band counts by its Boltzmann factor at 300 K, or is left out if it's over 0.04 eV away and flat in some direction. A polaron's mass is the conductivity mass times the factor that Feynman's whole solution gives for the ellipsoid that best fits its band."]}, "run_times": {"this_property": ["r²SCAN DFPT Γ-point phonons, permittivity and Born charges with their ground state (12 atoms, 60 k-points): 3.2 min on 16 vCPUs (AMD EPYC).", "r²SCAN single point with band energies, 4 runs (12 atoms, 60 k-points): from 4 s (bands at 4 k-points) to 13 s (bands at 56 k-points) on 4 vCPUs, summing to 25 s.", "Together these used 52 vCPU-minutes."]}}